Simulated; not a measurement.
{"formula": "LiBa2ReO6", "space_group": "Fm-3m", "property": "electric field gradients and quadrupole couplings", "method": {"name": "r²SCAN", "program": "dft", "known_error": "In our tests on 74 crystals, 83 quadrupole couplings of various elements lay typically 10% from the measured ones, and within 25% four times in five, though small ones can be far off."}, "notes": ["The gradients are for atoms at rest. Vzz is the tensor's principal value of largest size. A coupling is the size of eQVzz/h, for the isotope's tabulated quadrupole moment Q (Stone, IAEA, INDC(NDS)-0833, 2021).", "Spin–orbit coupling is left out, which can move the gradients at and beside Re. In our tests it moved some heavy elements' by next to nothing, and Bi's in Bi₂Se₃ by over half.", "The remaining notes are on the crystal's structure and ground state.", "The gap in r²SCAN is typically 20 to 30% too narrow, by our tests."], "structure": {"cell": {"a": 8.123}, "sites": [["Li", "4a", 0, 0, 0], ["Ba", "8c", 0.25, 0.25, 0.25], ["Re", "4b", 0.5, 0.5, 0.5], ["O", "24e", 0.2685, 0, 0]], "relaxed_in": "r²SCAN", "starting_structure": "a calculated one from the Materials Project"}, "values": {"sites": {"Li": {"Vzz_1e21_V_per_m2": 0.0}, "Ba": {"Vzz_1e21_V_per_m2": 0.0}, "Re": {"Vzz_1e21_V_per_m2": 0.0}, "O": {"Vzz_1e21_V_per_m2": 0.99, "asymmetry": 0.0, "Vzz_axis": "along ⟨100⟩ (towards a neighbouring Re)", "isotope": "17O", "quadrupole_coupling_size_MHz": 0.611, "highest_NQR_line_MHz": 0.183}}}, "ground_state": {"method": "r²SCAN", "program": "dft", "energy_above_hull_meV_per_atom": 0, "magnetic_order": "none"}, "notes_on_the_results": {"notes": ["Among the atoms of O, Vzz lies along 3 different directions.", "By Löwdin's projections, O's p orbital along the axis of Vzz holds 1.64 electrons, and the two across it 1.64 each on average. These counts move charge from anions to cations, so they compare only between sites with like neighbours, and to about 0.03 electron. In our tests an imbalance of under 0.2 electron followed the gradient poorly."]}, "run_times": {"this_property": ["r²SCAN single point with electric field gradients (10 atoms, 7×7×7 k-mesh): 5 s on 4 vCPUs (AMD EPYC).", "r²SCAN single point (10 atoms, 7×7×7 k-mesh): 5 s on 4 vCPUs (AMD EPYC).", "Together these used 40 vCPU-seconds."]}}